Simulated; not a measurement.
{"formula": "C22H27CoO6Ti", "space_group": "P1", "property": "relaxed structure and formation energy", "method": {"name": "r²SCAN+rVV10", "program": "dft", "known_error": "On molecular and organic crystals with hydrogen in our tests, none with a Hubbard U, it put 14 formation energies 0.1 eV per atom below their measured enthalpies, and made volumes 5% too small, on average. Its competing phases and elements may have used any of our builds. Put on one zero, their energies agreed within 0.13 meV per atom in nine of ten, but about one magnetic run in fifty ended in another state."}, "notes": ["The hull is built from a list of measured and predicted phases of these elements, in the same method. Most of those were relaxed by a learned potential and then loosely by DFT, which in a few left the potential's cell as it was.", "In our tests the cohesive energies of 22 transition metals missed by 0.4 eV per atom on average, and a compound carries its elements' errors in proportion.", "The formation energy leaves out zero-point energy, which matters with so much hydrogen.", "The cohesive energy is relative to free atoms, and not to free molecules.", "An organic compound can lie far above the hull and still keep, since its bonds change only over high barriers.", "The groups are judged by their atoms' distances, and leave out bonds to metals.", "A label such as H1 counts that element's sites, in the structure's order.", "Our list of phases has no other structure of this formula, so none was compared.", "In a crystal of molecules, the gap in r²SCAN+rVV10 was typically 35 to 45% narrower than by G₀W₀ in our tests."], "structure": {"cell": {"a": 7.44, "b": 9.414, "c": 9.44, "alpha": 112.07, "beta": 97.01, "gamma": 112.53}, "sites": [["Ti", "1a", 0.0064, -0.0029, -0.0001], ["Co", "1a", 0.1245, 0.7388, 0.4232], ["H", "1a", 0.0555, 0.3291, 0.3117], ["H", "1a", 0.0846, 0.3611, 0.0542], ["H", "1a", 0.1222, 0.1651, 0.7793], ["H", "1a", 0.1616, 0.2623, 0.4396], ["H", "1a", 0.2257, 0.7778, 0.9491], ["H", "1a", 0.2738, 0.9721, 0.2551], ["H", "1a", 0.2905, 0.9772, 0.8], ["H", "1a", 0.389, 0.3, 0.3005], ["H", "1a", 0.3997, 0.3026, 0.0221], ["H", "1a", 0.4154, 0.4108, 0.8109], ["H", "1a", 0.4559, 0.6258, 0.8786], ["H", "1a", 0.5579, 0.5668, 1.0139], ["H", "1a", 0.551, 0.8547, 0.8274], ["H", "1a", 0.5807, 0.3996, 0.5918], ["H", "1a", 0.5754, 0.5968, 0.6311], ["H", "1a", 0.6068, 0.9823, 0.4152], ["H", "1a", 0.6277, 0.9138, 0.1438], ["H", "1a", 0.7268, 0.1693, 0.0809], ["H", "1a", 0.7393, 0.2444, 0.3767], ["H", "1a", 0.7243, 0.3522, 0.8155], ["H", "1a", 0.7725, 0.8216, 0.2045], ["H", "1a", 0.8078, 0.5843, 0.629], ["H", "1a", 0.7981, 0.8517, 0.6424], ["H", "1a", 0.8582, 0.0151, 0.4848], ["H", "1a", 0.8744, 0.5335, 1.0066], ["H", "1a", 0.9126, 0.3119, 0.5628], ["H", "1a", 0.9635, 0.5147, 0.8376], ["C", "1a", -0.0037, 0.126, 0.8257], ["C", "1a", 0.0216, 0.2352, 0.3585], ["C", "1a", 0.1823, 0.665, 0.5571], ["C", "1a", 0.2303, 0.963, 0.5175], ["C", "1a", 0.2322, 0.6854, 0.2696], ["C", "1a", 0.2743, 0.915, 0.0053], ["C", "1a", 0.2999, 0.0173, 0.1663], ["C", "1a", 0.3025, 0.0193, 0.9257], ["C", "1a", 0.3554, 0.1892, 0.1894], ["C", "1a", 0.362, 0.191, 0.0427], ["C", "1a", 0.5257, 0.5463, 0.8901], ["C", "1a", 0.6682, 0.5404, 0.6619], ["C", "1a", 0.6929, 0.9629, 0.8491], ["C", "1a", 0.7197, 0.5881, 0.8403], ["C", "1a", 0.7596, 0.0313, 0.4032], ["C", "1a", 0.7592, 0.9393, 0.2332], ["C", "1a", 0.787, 0.1278, 0.9833], ["C", "1a", 0.8278, 0.4915, 0.8774], ["C", "1a", 0.8524, 0.2201, 0.4354], ["C", "1a", 0.8238, 0.9604, 0.7524], ["C", "1a", 0.8579, 0.6463, 0.3514], ["C", "1a", 0.9762, 0.2289, 0.9704], ["O", "1a", 0.2185, 0.6154, 0.6471], ["O", "1a", 0.3047, 0.1136, 0.579], ["O", "1a", 0.3088, 0.6569, 0.1697], ["O", "1a", 0.6812, 0.5884, 0.3092], ["O", "1a", 0.8549, 0.7697, 0.9326], ["O", "1a", 0.9454, 0.0625, 0.2232]], "relaxed_in": "r²SCAN+rVV10", "before_relaxation": {"source": "a measured one from the Crystallography Open Database", "space_group": "P1", "cell": {"a": 7.628, "b": 9.444, "c": 9.644, "alpha": 111.99, "beta": 96.63, "gamma": 111.82}, "sites": [["Ti", "1a", 0, 0, 0], ["Co", "1a", 0.1456, 0.7383, 0.4301], ["H", "1a", 0.0305, 0.3175, 0.3137], ["H", "1a", 0.0495, 0.3478, 0.0404], ["H", "1a", 0.108, 0.1787, 0.7957], ["H", "1a", 0.1183, 0.2595, 0.4232], ["H", "1a", 0.2382, 0.7953, 0.9507], ["H", "1a", 0.2641, 0.9598, 0.2333], ["H", "1a", 0.3053, 0.9961, 0.8293], ["H", "1a", 0.3667, 0.269, 0.2885], ["H", "1a", 0.3944, 0.2894, 0.0389], ["H", "1a", 0.4526, 0.4276, 0.8321], ["H", "1a", 0.4689, 0.6079, 0.871], ["H", "1a", 0.5699, 0.5773, 0.9987], ["H", "1a", 0.5751, 0.8831, 0.8164], ["H", "1a", 0.5951, 0.4262, 0.6068], ["H", "1a", 0.6059, 0.605, 0.647], ["H", "1a", 0.6227, 0.9936, 0.4069], ["H", "1a", 0.6407, 0.9089, 0.1597], ["H", "1a", 0.7188, 0.1635, 0.0516], ["H", "1a", 0.7404, 0.2353, 0.3707], ["H", "1a", 0.758, 0.3795, 0.8172], ["H", "1a", 0.7725, 0.8393, 0.2188], ["H", "1a", 0.7941, 0.5786, 0.6386], ["H", "1a", 0.8137, 0.8868, 0.6562], ["H", "1a", 0.8366, 0.0235, 0.4703], ["H", "1a", 0.8647, 0.5287, 0.9853], ["H", "1a", 0.8839, 0.2978, 0.5321], ["H", "1a", 0.9566, 0.5331, 0.8508], ["C", "1a", 0.0019, 0.1355, 0.8348], ["C", "1a", 0.0027, 0.2327, 0.3495], ["C", "1a", 0.1956, 0.665, 0.5652], ["C", "1a", 0.2384, 0.9623, 0.5191], ["C", "1a", 0.257, 0.6793, 0.2807], ["C", "1a", 0.2573, 0.9101, 0.0005], ["C", "1a", 0.2722, 0.0025, 0.1582], ["C", "1a", 0.294, 0.0231, 0.9321], ["C", "1a", 0.3322, 0.176, 0.1887], ["C", "1a", 0.3461, 0.1873, 0.0503], ["C", "1a", 0.536, 0.5471, 0.8902], ["C", "1a", 0.6752, 0.546, 0.6668], ["C", "1a", 0.7045, 0.9727, 0.8466], ["C", "1a", 0.7242, 0.5917, 0.8403], ["C", "1a", 0.753, 0.0339, 0.3976], ["C", "1a", 0.7586, 0.9393, 0.2332], ["C", "1a", 0.7839, 0.1284, 0.9768], ["C", "1a", 0.8364, 0.4995, 0.8769], ["C", "1a", 0.8372, 0.2181, 0.4243], ["C", "1a", 0.8378, 0.9729, 0.7576], ["C", "1a", 0.8828, 0.6359, 0.3481], ["C", "1a", 0.9702, 0.2299, 0.9705], ["O", "1a", 0.2258, 0.6141, 0.6546], ["O", "1a", 0.2998, 0.1087, 0.5756], ["O", "1a", 0.3304, 0.644, 0.1845], ["O", "1a", 0.7133, 0.5715, 0.2986], ["O", "1a", 0.8487, 0.7732, 0.9306], ["O", "1a", 0.9289, 0.0629, 0.2163]]}}, "values": {"formation_energy_eV_per_atom": -0.292, "energy_above_hull_meV_per_atom": 217, "cohesive_energy_eV_per_atom": 4.85, "band_gap_eV": 2.21, "gap_is_direct": true, "least_direct_gap_eV": 2.21, "density_g_per_cm3": 1.53, "volume_Å3_per_atom": 9.44, "magnetic_order": "none", "covalent_groups_of_non_metals_per_formula_unit": {"C4H8O": 1, "C5H5": 2, "C4H9O": 1, "CO": 4}, "dimensions_of_bonding": 0, "is_polar": true, "nearest_neighbours_Å": {"H–C": 1.08, "C–O": 1.16, "Co–C": 1.74, "Ti–O": 1.79}, "neighbours": {"Ti": "2 O at 1.79 and 2.12 Å (92° apart) and 10 C at 2.35 to 2.46 Å [2 more C at 3.11 to 3.20 Å]", "Co": "4 C (3 at 1.74 and 1 at 1.75 Å) [CoC₄ tetrahedron, angles 106 to 113°]", "H1, H2, H3, H4, H5, H6, H7, H8, H9, H10, H11, H12, H13, H14, H15, H16, H17, H18, H19, H20, H21, H22, H23, H24, H25, H26 and H27": "1 C at 1.08 to 1.09 Å", "C1, C6, C7, C8, C9, C10, C13, C17, C20 and C22": "1 H at 1.08 Å, 2 C at 1.40 to 1.43 Å (C–C–C 108°) and 1 Ti at 2.35 to 2.46 Å", "C2 and C16": "2 H at 1.08 to 1.09 Å (110° apart), 1 O at 1.47 Å and 1 C at 1.51 Å (O–C–C 104 to 105°)", "C3, C4, C5 and C21": "1 O at 1.16 Å and 1 Co at 1.74 to 1.75 Å (O–C–Co 177 to 179°)", "C11, C12 and C18": "3 H at 1.09 Å and 1 C at 1.53 Å", "C14": "1 O at 1.43 Å and 3 C at 1.53 Å", "C15 and C19": "2 H at 1.09 Å (108° apart) and 2 C at 1.51 to 1.53 Å (C–C–C 102°)", "O1, O2, O3 and O4": "1 C at 1.16 Å", "O5": "1 C at 1.43 Å and 1 Ti at 1.79 Å (C–O–Ti 165°)", "O6": "2 C at 1.47 Å (110° apart) and 1 Ti at 2.12 Å"}, "lowest_mixture_of_other_formulas": [{"formula": "CH4", "space_group": "I-43m", "share_of_atoms": 0.417, "formation_energy_eV_per_atom": -0.258, "structure_is_from": "the Materials Project"}, {"formula": "C", "share_of_atoms": 0.303}, {"formula": "H2O", "space_group": "R-3", "share_of_atoms": 0.21, "formation_energy_eV_per_atom": -1.067, "structure_is_from": "the Materials Project"}, {"formula": "TiO2", "space_group": "Pbcn", "share_of_atoms": 0.053, "formation_energy_eV_per_atom": -3.38, "structure_is_from": "the Materials Project"}, {"formula": "Co", "share_of_atoms": 0.018}], "energy_above_that_mixture_meV_per_atom": 217}, "measured": ["Measured at 123 K: a = 7.628 Å, b = 9.444 Å, c = 9.644 Å, α = 111.99°, β = 96.63° and γ = 111.82° (Niibayashi et al., Organometallics, 2003; COD 4062411). The relaxed volume is 5.8% smaller. In the measured cell, the relaxed fractional coordinates put the farthest atom 0.35 Å from its measured place."], "notes_on_the_results": {"notes": ["DFT reaches this structure both by itself and after a learned potential has taken the relaxation's first steps. No distortion of lower symmetry was looked for, except any that an order of spins or orbitals brings, so the crystal may be unstable against one.", "Its volume ends 6% smaller than in the measured structure from which it began. The calculation leaves out thermal and zero-point expansion.", "The strongest bonds, judged by their lengths, form separate TiH₂₇C₁₈O₂ and CoC₄O₄ groups, and the shortest contact between those is H–O at 2.33 Å. Between atoms other than H it is C–O at 3.17 Å.", "The formation energy is relative to ω-Ti (lower in r²SCAN+rVV10 than its usual form), ferromagnetic fcc Co (lower in r²SCAN+rVV10 than its usual form), H₂ molecules, graphite and O₂ molecules.", "The TiO₂ in the mixture lies 9 meV per atom below its usual form, which is in space group P4_2/mnm (COD 9001681).", "No moments survive from a start with parallel spins.", "The band gap is direct, at the zone-boundary point k = (0.5, 0, −0.5). Here k is in the reciprocal axes of the conventional cell."]}, "run_times": {"relaxation_and_ground_state": ["The learned potential PET-OMat, first guess at the structure, which DFT may not use (57 atoms): 40 s on 4 vCPUs (AMD EPYC).", "r²SCAN+rVV10 single point, 4 runs (57 atoms, spin-polarised): from 22 s (18 k-points) to 34 s (3×3×3 k-mesh) on 16 vCPUs (AMD EPYC), summing to 1.8 min.", "r²SCAN+rVV10 relaxation, 4 runs (57 atoms): from 20 s (3×3×3 k-mesh, 2 steps) to 51 s (18 k-points, 14 steps) on 16 vCPUs (AMD EPYC), summing to 2.4 min.", "r²SCAN+rVV10 single point with band energies, 2 runs (57 atoms, 3×3×3 k-mesh): 36 s (bands at 61 k-points) and 51 s (bands at 107 k-points) on 16 vCPUs (AMD EPYC).", "Together these used 93 vCPU-minutes."]}}